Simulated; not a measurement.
{"property": "binding of a point defect to a dislocation", "host": "SiC", "host_structure": "4H", "dislocation": "basal 90° Shockley partial", "burgers_vector": "1/3⟨1-100⟩, 1.78 Å long", "line": "⟨11-20⟩", "glide_plane": "(0001)", "core": "Si core", "form": "glide set, with the double-period reconstruction", "defect": "Nb in place of Si", "series": ["Substitutes for Si, and its vacancy, at the basal 90° Shockley partial (Si core; double period) in 4H-SiC, by defect", "Nb in place of Si at the dislocations of 4H-SiC, by dislocation"], "definition": "The defect's energy in the perfect crystal less that at its best place found at the core, each over the same cell without it, so that a positive value means attraction. The defect is defined by the atoms added and removed, and may take any shape. The main value has the Fermi level at the middle of each method's own gap, and on each side the charge that HSE06 makes stable there, among those found. The cores' own bands keep their filling.", "cell": "A periodic cell of 896 atoms, 12.3 Å long along the line, has two straight dislocations of opposite sign, joined by a ribbon of single Shockley stacking fault. Each lies 19 Å from the nearest other, and the cell was strained to cancel its mean stress, except along the line. The two cores are chemically unlike. One dislocation takes the defect.", "method": "Plane-wave PAW DFT in our DFT code, at 0 K, with no vibrations or spin–orbit coupling. Every run has a cutoff of 330 eV (the middle of its fade, and below the program's default for many elements) and Gaussian smearing of 0.01 eV. r²SCAN relaxed the structures, at its own lattice. The values in HSE06 and a dielectric-dependent r²SCAN hybrid (15.1% exact exchange, which is 1/ε∞ in r²SCAN) are single points on those. Each supercell's energy follows our DFT code's search for lower electronic states, magnetic ones included. The reference is a perfect supercell of 896 atoms with the same length along the line. Forces are under 0.02 eV/Å, at the k-point (¼, ¼, ¼). Charged cells have Kumagai and Oba's correction, with r²SCAN's static permittivity (a mean of 10.0), and the two cells are aligned by the potential at the atoms farthest from the cores. A charge counts only where our own test finds its carriers bound to the defect, and not spread through the cell or along a core. A carrier that only a hybrid's own relaxation would trap is missed.", "search": "At the core the learned potential PET-MAD made 64 relaxations, from unlike sites and from random leaps. At each charge of the main search another learned potential relaxed 44 starts. DFT relaxed 13 structures: the lowest of those and some sites picked for their strain or bonding, and at other charges its own lowest. The perfect crystal was searched likewise, with 6 in DFT.", "known_errors": "This kind of calculation missed its small check against measurements. In Si, r²SCAN binds neutral O 44% and neutral B 90% more strongly than measured, and neutral Au 53% more weakly, though measurements average over sites. A weaker check of sites, mostly against images of nitride alloys, passed with 9 of 10: in eight cases in GaN, AlN and diamond (four from one experiment) r²SCAN puts the solute on the observed side of the core, as its size alone would, and in GaN it picks the dislocation that gathers more Al, but not the one that gathers more Mg. Binding energies in other hosts, and the charge levels, are unchecked. In 15 repeats, a cell with 1.8 times the atoms changed r²SCAN's binding by 0.025 eV (3%) on average, and by up to 0.08 eV (20%) for a charged dopant in GaAs. In 5, a longer line changed it by 0.016 eV (1%) on average. In 29 random cases, two searches from different seeds, one twice as wide and neither with exchanges of atoms, gave main values within 0.05 eV in 25. For a vacancy and an interstitial in SiC they differed by 0.6 and 0.7 eV (19 and 66%). In 6 cases the energy at some charge differed by over 0.1 eV, so the other charges and the levels are less sure. On 67 bindings in 14 semiconductors, r²SCAN in VASP differed by 0.024 eV (2%) on average, and at most by 0.18 eV (43%), for Cu in InP. That leaves out five in which VASP ended in another spin state, and those in which it gave no value. In 58 tests of r²SCAN, PBEsol and RPBE on small cells, these settings gave forces within 0.5% of those at 600 eV with the default cores.", "charge": {"at_the_core": 1, "in_the_perfect_crystal": 1}, "binding_energy_eV": {"r²SCAN": 1.06, "HSE06": 1.0, "dielectric-dependent r²SCAN hybrid": 1.05}, "by_charge": {"+2": {"r²SCAN at the core": "4 C at 2.06–2.09 Å, 1.0 μB, but not stable while the clean core is neutral, so the core itself may hold these carriers", "r²SCAN in the perfect crystal": "not calculated"}, "+1": {"r²SCAN at the core": "4 C at 2.05–2.09 Å, 0.0 μB", "r²SCAN in the perfect crystal": "4 C at 2.02–2.04 Å, 0.0 μB", "binding_eV": {"r²SCAN": 1.06, "HSE06": 1.0}}, "0": {"r²SCAN at the core": "4 C at 2.10–2.14 Å, 1.0 μB", "r²SCAN in the perfect crystal": "4 C at 2.04–2.12 Å, 1.0 μB", "binding_eV": {"r²SCAN": 1.54, "HSE06": 1.5}}, "−1": {"r²SCAN at the core": "4 C at 2.13–2.19 Å, 2.0 μB", "r²SCAN in the perfect crystal": "4 C at 2.09–2.22 Å, 2.0 μB", "binding_eV": {"r²SCAN": 1.71, "HSE06": 1.68}}}, "charge_levels": {"about": "Transitions between the charges that count, in eV above the perfect crystal's valence edge, so with no shallow, hydrogen-like ones. HSE06 has only the charges that r²SCAN makes stable in or near its gap, at the core or in the crystal. The core's are given only within the window in which the clean core stays neutral, as judged by the clean array's bands and by opening a bond to trap two carriers.", "r²SCAN": {"crystal's_gap": 2.61, "in_the_perfect_crystal": {"+1/0": 1.78, "0/−1": 2.43}, "window": [0.48, 2.4], "at_the_core": {"+1/0": 1.3, "0/−1": 2.26}, "binding_eV_with_the_Fermi_level_at_the_window's_ends": [1.06, 1.68]}, "HSE06": {"crystal's_gap": 3.14, "in_the_perfect_crystal": {"+1/0": 2.09, "0/−1": 2.82}, "window": [0.6, 2.91], "at_the_core": {"+1/0": 1.59, "0/−1": 2.64}, "binding_eV_with_the_Fermi_level_at_the_window's_ends": [1.0, 1.68]}}, "structures_in_r²SCAN": {"about": "Of the main states. Atoms are given in Å from the guest, with z along the line, and at the core y normal to (0001). The crystal's nearest neighbours are 1.89 Å apart. A Löwdin charge depends on its basis, and suits only a comparison of the two places.", "clean_core": {"period_ang": 6.16, "in_6.16_ang_of_line": {"rings_of_3_4_5_or_7_atoms": {"5": 4, "7": 8}, "atoms_without_their_four_usual_neighbours": {"Si bonded to 3 C and 1 Si": 4}}, "shortest_and_longest_bonds_ang": {"Si–C": [1.83, 2.04], "Si–Si": [2.33, 2.33]}, "least_and_greatest_bond_angle_deg": [94, 134]}, "at_the_core": {"ang_from_the_core's_middle": 2.0, "side": "away from the extra half-plane (stretched)", "clean_site's_Voronoi_volume_percent_over_the_crystal's": 8.1, "clean_site's_neighbours": {"C": 4}, "electron's_potential_energy_at_the_clean_site_over_the_far_atoms'_eV": -0.38, "nearest_atoms": "4 C at 2.05–2.09 Å", "ang_off_its_site": 0.05, "host_atoms_that_moved_over_0.3_bonds": 0, "Lowdin_charge_e": 1.23, "moment_added_to_the_cell_muB": 0.0, "charge_correction_eV": 0.08, "atoms": ["Nb 0.00 0.00 0.00", "C 0.59 1.96 0.14", "C -1.18 -0.59 1.59", "C 1.96 -0.64 -0.07", "C -1.19 -0.59 -1.62", "Si -0.47 2.68 -1.24", "C -0.09 -3.08 -0.05", "Si 1.78 -2.53 -0.07", "Si -1.05 -2.51 1.51", "Si -0.28 0.09 3.11", "Si -0.28 0.08 -3.12", "Si -1.06 -2.51 -1.60", "Si 2.83 0.04 1.49", "Si 2.79 0.05 -1.65", "Si 0.25 2.72 1.87", "Si -3.04 0.02 1.47"]}, "in_the_perfect_crystal": {"nearest_atoms": "4 C at 2.02–2.04 Å", "ang_off_its_site": 0.07, "host_atoms_that_moved_over_0.3_bonds": 0, "Lowdin_charge_e": 1.23, "moment_added_to_the_cell_muB": 0.0, "charge_correction_eV": 0.08, "atoms": ["Nb 0.00 0.00 0.00", "C 0.97 -0.60 1.67", "C 0.97 -0.60 -1.67", "C -1.93 -0.60 0.00", "C 0.00 2.04 0.00", "C 0.00 -3.04 0.00", "Si 0.91 -2.49 -1.57", "Si 0.91 -2.49 1.57", "Si -1.82 -2.49 0.00", "Si -0.01 0.07 -3.13", "Si -0.01 0.07 3.13", "Si -2.71 0.07 1.57", "Si -2.71 0.07 -1.57", "Si 2.72 0.07 1.56", "Si 2.72 0.07 -1.56", "Si -0.90 2.61 1.56", "Si -0.90 2.61 -1.56", "Si 1.81 2.61 0.00"]}}, "run_times": ["r²SCAN relaxation of the host alone in the dipole's cell, with a search for lower electronic states, in our DFT code (896 atoms): 516 s on 32 vCPUs (AMD EPYC).", "a search of a defect's sites and shapes, with the learned potential PET-MAD, 2 runs (896 atoms): 344 to 380 s each on 16 vCPUs (AMD EPYC).", "r²SCAN relaxation of the defect in the dipole's cell, with a search for lower electronic states, in our DFT code, 13 runs (896 atoms): 42 to 252 s each on one H100.", "relaxations with a learned potential, and not DFT, 7 runs (896 atoms): 8 to 18 s each on one shared H100.", "HSE06 single point of the defect in the dipole's cell, with a search for lower electronic states, in our DFT code, 4 runs (896 atoms): 70 to 214 s each on one H100.", "HSE06 single point of the host alone in the dipole's cell, with a search for lower electronic states, in our DFT code (896 atoms): 58 s on one H200.", "r²SCAN relaxation of carriers that the clean core traps, in the dipole's cell, with a search for lower electronic states, in our DFT code, 2 runs (896 atoms): 600 to 648 s each on 32 vCPUs (AMD EPYC).", "HSE06 single point of carriers that the clean core traps, in the dipole's cell, with a search for lower electronic states, in our DFT code (896 atoms): 62 s on one H200.", "dielectric-dependent r²SCAN hybrid single point of the defect in the dipole's cell, with a search for lower electronic states, in our DFT code (896 atoms): 91 s on one H100.", "dielectric-dependent r²SCAN hybrid single point of the host alone in the dipole's cell, with a search for lower electronic states, in our DFT code (896 atoms): 86 s on one H100.", "r²SCAN relaxation of the host alone in the perfect supercell, with a search for lower electronic states, in our DFT code (896 atoms): 455 s on 32 vCPUs (AMD EPYC).", "r²SCAN relaxation of the defect in the perfect supercell, with a search for lower electronic states, in our DFT code, 6 runs (896 atoms): 40 to 255 s each on one H100.", "HSE06 single point of the defect in the perfect supercell, with a search for lower electronic states, in our DFT code, 3 runs (896 atoms): 67 to 136 s each on one H100.", "HSE06 single point of the host alone in the perfect supercell, with a search for lower electronic states, in our DFT code (896 atoms): 61 s on one H200.", "dielectric-dependent r²SCAN hybrid single point of the defect in the perfect supercell, with a search for lower electronic states, in our DFT code (896 atoms): 91 s on one H100.", "dielectric-dependent r²SCAN hybrid single point of the host alone in the perfect supercell, with a search for lower electronic states, in our DFT code (896 atoms): 88 s on one H100."]}